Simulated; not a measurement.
{"title": "H* + H* → H₂(g), at the two atoms of one dimer (Si–H and Si–H) on Si₀.₇₅Ge₀.₂₅(001)-2×1, strained to the lattice of Si (−1.0%)", "sort": "recombinative desorption", "process": "epitaxy on Si₀.₇₅Ge₀.₂₅ from the vapour, or its doping, pretreatment or contamination", "equation": "H* + H* → H₂(g)", "surface": "Si₀.₇₅Ge₀.₂₅(001)-2×1, strained to the lattice of Si (−1.0%): rows of dimers, eight to a cell. It is clean but for the reacting site. The site is the two atoms of one dimer (Si and Si), which each bear H. In the equation, * marks a group on the surface.", "series": [{"series": "recombinative desorption, as the crystal changes (reaction: H* + H* → H₂(g); face: (001)-2×1; cover of the other sites: none; strain: that of growth on Si; at the two atoms of one dimer (Si–H and Si–H))", "what_changes": "the crystal", "here": "Si₀.₇₅Ge₀.₂₅"}, {"series": "recombinative desorption, as the reaction changes (crystal: Si₀.₇₅Ge₀.₂₅; face: (001)-2×1; cover of the other sites: none; site: the two atoms of one dimer; strain: that of growth on Si)", "what_changes": "the reaction", "here": "H* + H* → H₂(g), at the two atoms of one dimer (Si–H and Si–H)"}, {"series": "recombinative desorption, as the cover of the other sites changes (reaction: H* + H* → H₂(g); crystal: Si₀.₇₅Ge₀.₂₅; face: (001)-2×1; strain: that of growth on Si; at the two atoms of one dimer (Si–H and Si–H))", "what_changes": "the cover of the other sites", "here": "none"}, {"series": "recombinative desorption, as the site changes (reaction: H* + H* → H₂(g); crystal: Si₀.₇₅Ge₀.₂₅; face: (001)-2×1; cover of the other sites: none; strain: that of growth on Si)", "what_changes": "the site", "here": "at the two atoms of one dimer (Si–H and Si–H)"}, {"series": "recombinative desorption, as the site's atoms change (reaction: H* + H* → H₂(g); crystal: Si₀.₇₅Ge₀.₂₅; face: (001)-2×1; cover of the other sites: none; site: the two atoms of one dimer; strain: that of growth on Si)", "what_changes": "the site's atoms", "here": "at the two atoms of one dimer (Si–H and Si–H)"}, {"series": "recombinative desorption, as the strain changes (reaction: H* + H* → H₂(g); crystal: Si₀.₇₅Ge₀.₂₅; face: (001)-2×1; cover of the other sites: none; at the two atoms of one dimer (Si–H and Si–H))", "what_changes": "the strain", "here": "that of growth on Si"}], "method": {"slab": "The slab has 7 atomic layers, and was built, before its strain, at the weighted mean of the r²SCAN+rVV10 lattice constants of Si and Ge. Its atoms are in one fixed random arrangement, apart from the site's, and other arrangements would give other values. Its lowest two layers are held, as is the underside's ending of H. The top's reconstruction and cover were chosen, and weren't tested against others. For this record DFT relaxed all but the 64 held atoms of the slab's 146 (Ge₂₇Si₈₅H₃₄), in a periodic cell of 15.37 by 15.37 Å at 90° (2.36 nm²) that is 22.5 Å high.", "dft": "Plane-wave PAW DFT in our DFT code, with a cutoff of 510 eV (around which the plane waves fade out), the single k-point (0.25, 0.25), Gaussian smearing of 0.02 eV and a dipole correction. Each gas is one molecule in a box, at the same cutoff. Structures were converged on r²SCAN+rVV10's own forces, to 0.03 eV/Å unless a doubt says otherwise, by our optimiser, in which a learned potential only chooses the next point. Each energy is then a single point with a search for lower electronic states, magnetic ones included. The values in HSE06-D3(BJ), rev-vdW-DF2 and RPBE are such single points on r²SCAN+rVV10's structures, and not those methods' own minima or saddles. RPBE has no dispersion term, so can put a state that dispersion binds, as it does a large adsorbed molecule, far too high.", "search": "Paths were searched with the potential PET-MAD (PET-MAD-S 1.6, learned from r²SCAN without spin), with D3(BJ) added. From 3 choices of reacting atoms it relaxed 96 poses with the bonds half made, tried to climb from 3 of them to saddles, and drove the bonds from 10 other starts, and found 13 paths, repeats included. 2 of the lowest paths were then tried in DFT. The record gives one that runs downhill from the gas if there is one, and otherwise the lowest, preferring those without side reactions. Each saddle has a negative curvature in DFT, and was followed down on both sides. A lower path, or another reaction altogether, may exist.", "zero_point_terms": "They are harmonic, from the vibrations of 8 atoms at and around the reacting bonds, with all the others held. Each is for r²SCAN+rVV10's own states, and needn't suit a method whose value is between others."}, "known_errors": ["This sort of step missed our check against measurements. Against 6 measured barriers to the desorption of H₂ from Si, Ge and diamond, and of HCl and HBr from Ge, with zero-point terms added and the lowest of our mechanisms for each, r²SCAN+rVV10 was off by 0.33 eV on average (15% of their mean size), and too high in 4. On the same structures the error was 0.34 eV (15%) in HSE06-D3(BJ), 0.43 eV (19%) in rev-vdW-DF2, 0.49 eV (21%) in RPBE. Of 8 differences over 0.3 eV between those cases, r²SCAN+rVV10 had the right sign in 8, and was off by 0.63 eV (39%) on average. Most of the references rest on desorption peaks with an assumed prefactor, and are uncertain by about 15%. The largest misses, on diamond, are each for one mechanism. ", "In 94 random steps of this kind, a second search with two to four times the tries found a path more than 0.1 eV lower, or one with no barrier, in 6, where barriers averaged 1.0 eV. Six slower ones hadn't ended, and neither search can find a mechanism that wasn't among its routes.", "On our structures, mostly of non-metals, VASP's single points repeated 133 of r²SCAN+rVV10's barriers to 0.008 eV on average (1% of their mean size), and 159 reaction energies to 0.012 eV (1%). A finer k-mesh moved such values by under 0.01 eV on average (under 1%), and by 0.17 eV at most.", "Energies are electronic ones, extrapolated to no smearing, with no zero-point, thermal or entropy terms and no spin–orbit coupling. They hold for this slab and coverage, and the slab's size wasn't varied for this case."], "reacting_bonds": {"site_and_mechanism": "the two groups join and leave", "bonds_to_form": ["H145–H146"], "bonds_to_break": ["Si11–H145", "Si12–H146"], "pairs_that_the_search_drew_together": ["Si11–H146"]}, "outcome": "One saddle was found on the path.", "values": [{"quantity": "barrier", "definition": "The energy of the saddle less that of the surface before the step.", "eV": {"r²SCAN+rVV10": 2.46, "HSE06-D3(BJ)": 2.41, "rev-vdW-DF2": 2.29, "RPBE": 2.29}, "agreement": "The slab's 3 methods with dispersion span 0.17 eV, or 7% of r²SCAN+rVV10's value.", "zero_point_term_to_add_eV": {"r²SCAN+rVV10": -0.1}}, {"quantity": "reverse barrier", "definition": "The energy of the saddle less that of the path's end.", "eV": {"r²SCAN+rVV10": 0.49, "HSE06-D3(BJ)": 0.54, "rev-vdW-DF2": 0.62, "RPBE": 0.68}, "agreement": "The slab's 3 methods with dispersion span 0.13 eV, or 27% of r²SCAN+rVV10's value.", "zero_point_term_to_add_eV": {"r²SCAN+rVV10": 0.01}}, {"quantity": "reaction energy", "definition": "The energy of the products apart less that of the surface before the step. It's negative where the step releases energy. The surface after is the lowest of 3 relaxed forms.", "eV": {"r²SCAN+rVV10": 2.02, "HSE06-D3(BJ)": 1.97, "rev-vdW-DF2": 1.74, "RPBE": 1.59}, "agreement": "The slab's 3 methods with dispersion agree on the sign, and span 0.28 eV, or 14% of r²SCAN+rVV10's value. RPBE, without dispersion, has the same sign as r²SCAN+rVV10.", "zero_point_term_to_add_eV": {"r²SCAN+rVV10": -0.16}}, {"quantity": "reaction energy before anything leaves", "definition": "The energy of the path's end less that of the surface before the step.", "eV": {"r²SCAN+rVV10": 1.96, "HSE06-D3(BJ)": 1.87, "rev-vdW-DF2": 1.67, "RPBE": 1.61}, "agreement": "The slab's 3 methods with dispersion agree on the sign, and span 0.29 eV, or 15% of r²SCAN+rVV10's value. RPBE, without dispersion, has the same sign as r²SCAN+rVV10.", "zero_point_term_to_add_eV": {"r²SCAN+rVV10": -0.12}}, {"quantity": "desorption energy of what leaves", "definition": "The energy of the products apart less that of the path's end. It includes the surface's relaxation afterwards, and no barrier to it was searched for.", "eV": {"r²SCAN+rVV10": 0.06, "HSE06-D3(BJ)": 0.09, "rev-vdW-DF2": 0.06, "RPBE": -0.02}, "agreement": "The slab's 3 methods with dispersion agree on the sign, and span 0.03 eV.", "zero_point_term_to_add_eV": {"r²SCAN+rVV10": -0.04}}], "rate_constants": {"about": "log₁₀ of rates in s⁻¹ over one saddle at one site, by harmonic transition-state theory. Each takes its method's energies, and r²SCAN+rVV10's quantum vibrations of the atoms that the zero-point terms cover, with those under 50 cm⁻¹ raised to that. The spread is that of the methods with dispersion. It isn't the whole error, since tunnelling, other paths, anharmonic motion and the other atoms' entropy are left out. None is given where a barrier is too low for the theory, or from a molecule that the method binds by under 3kT. They haven't been checked against measurements, and aren't rates of growth or etching.", "tables": [{"of": "From the surface before the step over the saddle.", "rates": [{"celsius": 400, "log10_per_second": {"r²SCAN+rVV10": -4.4, "HSE06-D3(BJ)": -4.1, "rev-vdW-DF2": -3.2, "RPBE": -3.2}, "spread_in_decades": 1.2}, {"celsius": 600, "log10_per_second": {"r²SCAN+rVV10": -0.3, "HSE06-D3(BJ)": 0.0, "rev-vdW-DF2": 0.7, "RPBE": 0.7}, "spread_in_decades": 1.0}, {"celsius": 800, "log10_per_second": {"r²SCAN+rVV10": 2.3, "HSE06-D3(BJ)": 2.5, "rev-vdW-DF2": 3.1, "RPBE": 3.1}, "spread_in_decades": 0.8}, {"celsius": 1000, "log10_per_second": {"r²SCAN+rVV10": 4.1, "HSE06-D3(BJ)": 4.2, "rev-vdW-DF2": 4.7, "RPBE": 4.7}, "spread_in_decades": 0.6}]}]}, "notes": ["HSE06-D3(BJ)'s values are less sure, since the program warned of the surface before the step, the saddle, the path's end and the surface after the step (dispersion reference change)."], "states": {"about": "All of these are r²SCAN+rVV10's, unless a key names another method. An atom's number is its place in the cell, and a bonded neighbour is any atom within about 1.3 times the sum of the covalent radii, which at a saddle can be a mere contact. Energies count from the surface before the step, with any arriving gas far away. An imaginary wavenumber is from DFT's curvature along a direction that the optimiser's model gave, so its size is a lower limit. Stiff vibrations are the harmonic ones above 1300 cm⁻¹, of the atoms around the reacting bonds alone. Bader's charges are left out where their basins were doubtful, and on a slab with covalent bonds between like atoms, where their signs can mislead. Löwdin's are on another scale, and are too positive by the electrons that their orbitals miss, as their mean shows. A slab's gap and edges are those of the whole thin slab at its k-points, surface states and underside included, so they aren't the material's own. Those points omit Γ, so they can overstate even the slab's gap, and serve only to compare states. Where a molecule has no bound empty level, its LUMO is a state of its box. The dipole is the whole cell's, and is positive where its positive end is on top.", "in_order": [{"state": "the surface before the step", "is": "a minimum", "energy_eV": 0.0, "lengths_Å": {"H145–H146": 3.49, "Si11–H145": 1.49, "Si12–H146": 1.49, "Si11–H146": 3.29}, "stiff_vibrations_per_cm": [2161, 2171], "bonded_neighbours_Å": {"Si11": "H145 1.49, Si27 2.35, Si12 2.40, Ge23 2.39", "Si12": "H146 1.49, Si28 2.36, Si24 2.36, Si11 2.40", "H145": "Si11 1.49", "H146": "Si12 1.49"}, "loewdin_charges_e": {"Si11": 0.17, "Si12": 0.17, "H145": -0.04, "H146": -0.04, "mean of all atoms": 0.04}, "gap_eV": {"r²SCAN+rVV10": 0.73, "HSE06-D3(BJ)": 1.11}, "band_edges_from_the_vacuum_eV": {"r²SCAN+rVV10": {"highest_filled": -5.31, "lowest_empty": -4.58}, "HSE06-D3(BJ)": {"highest_filled": -5.46, "lowest_empty": -4.35}}, "dipole_e_Å": -0.22}, {"state": "the path's start", "is": "a minimum", "energy_eV": 0.0, "lengths_Å": {"H145–H146": 3.5, "Si11–H145": 1.49, "Si12–H146": 1.49, "Si11–H146": 3.29}}, {"state": "the saddle", "is": "a saddle", "energy_eV": 2.46, "lengths_Å": {"H145–H146": 0.99, "Si11–H145": 1.66, "Si12–H146": 2.04, "Si11–H146": 1.72}, "angles_deg": {"Si11–H145–H146": 76, "Si12–H146–H145": 150}, "imaginary_wavenumber_per_cm": 917, "stiff_vibrations_per_cm": [1446, 1803], "bonded_neighbours_Å": {"Si11": "H145 1.66, H146 1.72, Si27 2.34, Si12 2.45, Ge23 2.38", "Si12": "Si28 2.38, Si24 2.38, Si11 2.45", "H145": "H146 0.99, Si11 1.66", "H146": "H145 0.99, Si11 1.72"}, "loewdin_charges_e": {"Si11": 0.26, "Si12": -0.18, "H145": 0.05, "H146": 0.15, "mean of all atoms": 0.04}, "gap_eV": {"r²SCAN+rVV10": 0.73, "HSE06-D3(BJ)": 1.11}, "dipole_e_Å": -0.19}, {"state": "the path's end", "is": "a minimum", "energy_eV": 1.96, "lengths_Å": {"H145–H146": 0.74, "Si11–H145": 3.14, "Si12–H146": 4.01, "Si11–H146": 3.06}, "stiff_vibrations_per_cm": [4374], "bonded_neighbours_Å": {"Si11": "Si27 2.32, Si12 2.34, Ge23 2.36", "Si12": "Si11 2.34, Si28 2.38, Si24 2.38", "H145": "H146 0.74", "H146": "H145 0.74"}, "loewdin_charges_e": {"Si11": 0.26, "Si12": -0.13, "H145": 0.04, "H146": 0.04, "mean of all atoms": 0.04}, "gap_eV": {"r²SCAN+rVV10": 0.7, "HSE06-D3(BJ)": 1.08}, "dipole_e_Å": -0.25}, {"state": "the surface after the step", "is": "a minimum", "bonded_neighbours_Å": {"Si11": "Si27 2.32, Si12 2.33, Ge23 2.36", "Si12": "Si11 2.33, Si28 2.38, Si24 2.38"}, "loewdin_charges_e": {"Si11": 0.25, "Si12": -0.13, "mean of all atoms": 0.04}, "gap_eV": {"r²SCAN+rVV10": 0.7, "HSE06-D3(BJ)": 1.08}, "band_edges_from_the_vacuum_eV": {"r²SCAN+rVV10": {"highest_filled": -5.34, "lowest_empty": -4.65}, "HSE06-D3(BJ)": {"highest_filled": -5.5, "lowest_empty": -4.42}}, "dipole_e_Å": -0.27}, {"state": "the leaving gas", "is": "a molecule of H₂", "lengths_Å": {"H145–H146": 0.74}, "stiff_vibrations_per_cm": [4429], "bonded_neighbours_Å": {"H145": "H146 0.74", "H146": "H145 0.74"}, "loewdin_charges_e": {"H145": 0.04, "H146": 0.04, "mean of all atoms": 0.04}, "homo_lumo_gap_eV": {"r²SCAN+rVV10": 10.91, "HSE06-D3(BJ)": 11.49}}]}, "structures": {"about": "Positions in Å of the reacting groups and the atoms that hold them, with the vacuum along +z. The slab is periodic in its plane, so two bonded atoms may be printed a cell apart. The minima and saddles are r²SCAN+rVV10's.", "the path's start": "Si11 8.39 7.74 15.17; Si12 10.78 7.69 15.16; Ge23 7.81 5.73 14.01; Si24 11.43 5.78 13.92; Si27 7.85 9.68 13.96; Si28 11.43 9.57 13.90; H145 7.90 7.76 16.58; H146 11.39 7.70 16.52", "the saddle": "Si11 8.56 7.73 14.83; Si12 10.95 7.69 15.38; Ge23 7.81 5.64 13.99; Si24 11.42 5.84 13.96; Si27 7.86 9.77 13.93; Si28 11.43 9.52 13.94; H145 8.21 7.77 16.46; H146 9.20 7.75 16.43", "the path's end": "Si11 8.73 7.73 14.71; Si12 10.96 7.69 15.42; Ge23 7.79 5.68 14.02; Si24 11.44 5.86 13.97; Si27 7.84 9.74 13.96; Si28 11.44 9.50 13.95; H145 6.87 7.84 17.23; H146 7.56 7.89 17.53"}, "run_times": ["relaxations with the learned potential PET-MAD and D3(BJ) (146 atoms): 40 s on 8 vCPUs (Intel Xeon).", "r²SCAN+rVV10 relaxation in our DFT code, with the learned potential PET-MAD choosing the steps, 6 runs (144 to 146 atoms): 49 to 146 s each on 16 vCPUs (AMD EPYC).", "r²SCAN+rVV10 single point in our DFT code, with a search for lower electronic states, 10 runs (144 to 146 atoms): 129 to 361 s each on 16 vCPUs (AMD EPYC, Intel Xeon).", "search for the step's paths with the learned potential PET-MAD and D3(BJ) (146 atoms): 846 s on 16 vCPUs (AMD EPYC).", "r²SCAN+rVV10 search for saddles and their ends in our DFT code, with the learned potential PET-MAD choosing the steps (146 atoms): 1,493 s on 16 vCPUs (AMD EPYC).", "r²SCAN+rVV10 relaxation of a molecule in our DFT code, with the learned potential PET-MAD choosing the steps (2 atoms): 15 s on 8 vCPUs (AMD EPYC).", "r²SCAN+rVV10 single point of a molecule in our DFT code, with a search for lower electronic states (2 atoms): 16 s on 8 vCPUs (AMD EPYC).", "rev-vdW-DF2 single point of a molecule in our DFT code, with a search for lower electronic states (2 atoms): 11 s on 8 vCPUs (AMD EPYC).", "RPBE single point of a molecule in our DFT code, with a search for lower electronic states (2 atoms): 6 s on 8 vCPUs (AMD EPYC).", "HSE06-D3(BJ) single point of a molecule in our DFT code, with a search for lower electronic states (2 atoms): 10 s on 8 vCPUs (AMD EPYC).", "rev-vdW-DF2 single point in our DFT code, with a search for lower electronic states (146 atoms): 72 s on 16 vCPUs (AMD EPYC).", "RPBE single point in our DFT code, with a search for lower electronic states (146 atoms): 51 s on 16 vCPUs (AMD EPYC).", "HSE06-D3(BJ) single point in our DFT code, with a search for lower electronic states (146 atoms): 21 s on one H200.", "rev-vdW-DF2 single points on 3 structures in our DFT code, with a search for lower electronic states (146 atoms): 206 s on 16 vCPUs (AMD EPYC).", "RPBE single points on 3 structures in our DFT code, with a search for lower electronic states (146 atoms): 228 s on 16 vCPUs (AMD EPYC).", "HSE06-D3(BJ) single points on 3 structures in our DFT code, with a search for lower electronic states (146 atoms): 64 s on one H200.", "r²SCAN+rVV10 force constants by finite differences in our DFT code, 4 runs (144 to 146 atoms): 440 to 521 s each on 16 vCPUs (AMD EPYC).", "r²SCAN+rVV10 force constants by finite differences in our DFT code (2 atoms): 24 s on 8 vCPUs (AMD EPYC)."]}